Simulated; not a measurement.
{"formula": "C13H11NO4", "space_group": "P-1", "property": "relaxed structure and formation energy", "method": {"name": "r²SCAN+rVV10", "program": "dft", "known_error": "On molecular and organic crystals with hydrogen in our tests, none with a Hubbard U, it put 14 formation energies 0.1 eV per atom below their measured enthalpies, and made volumes 5% too small, on average. Its competing phases and elements may have used any of our builds. Put on one zero, their energies agreed within 0.13 meV per atom in nine of ten, but about one magnetic run in fifty ended in another state."}, "notes": ["The hull is built from a list of measured and predicted phases of these elements, in the same method. Most of those were relaxed by a learned potential and then loosely by DFT, which in a few left the potential's cell as it was.", "The formation energy leaves out zero-point energy, which matters with so much hydrogen.", "The cohesive energy is relative to free atoms, and not to free molecules.", "An organic compound can lie far above the hull and still keep, since its bonds change only over high barriers.", "The groups are judged by their atoms' distances, and leave out bonds to metals.", "A label such as C1 counts that element's sites, in the structure's order.", "The formation energy is relative to graphite, H₂ molecules, O₂ molecules and N₂ molecules.", "Our list of phases has no other structure of this formula, so none was compared.", "In a crystal of molecules, the gap in r²SCAN+rVV10 was typically 35 to 45% narrower than by G₀W₀ in our tests."], "structure": {"cell": {"a": 5.399, "b": 7.153, "c": 14.988, "alpha": 95, "beta": 95.31, "gamma": 111.32}, "sites": [["C", "2i", -0.0177, 0.1611, 0.3725], ["C", "2i", 0.0618, 0.3347, 0.8984], ["C", "2i", 0.1674, 0.7278, 0.6474], ["C", "2i", 0.1671, 0.2136, 0.4569], ["C", "2i", 0.1713, 0.9453, 0.3731], ["C", "2i", 0.2454, 0.2902, 0.966], ["C", "2i", 0.2628, 0.7773, 0.3553], ["C", "2i", 0.3466, 0.7432, 0.7272], ["C", "2i", 0.3958, 0.8857, 0.8043], ["C", "2i", 0.3166, 0.2566, 0.1209], ["C", "2i", 0.3579, 0.3968, 0.1962], ["C", "2i", 0.4744, 0.6031, 0.7283], ["C", "2i", 0.4363, 0.1141, 0.1201], ["H", "2i", 0.0466, 0.2467, 0.8334], ["H", "2i", 0.1338, 0.6926, 0.0805], ["H", "2i", 0.1569, 0.4954, 0.8913], ["H", "2i", 0.144, 0.6062, 0.5945], ["H", "2i", 0.1285, 0.6695, 0.2999], ["H", "2i", 0.267, 0.7033, 0.4158], ["H", "2i", 0.3005, 0.9954, 0.8045], ["H", "2i", 0.2645, 0.5069, 0.1934], ["H", "2i", 0.4359, 0.4924, 0.6692], ["H", "2i", 0.4677, 0.834, 0.3381], ["H", "2i", 0.3999, 0.0051, 0.0611], ["O", "2i", 0.1473, 0.2651, 0.047], ["O", "2i", 0.2235, 0.3435, 0.5204], ["O", "2i", 0.2858, 0.0701, 0.4533], ["O", "2i", 0.4598, 0.2831, 0.9538], ["N", "2i", -0.0026, -0.0095, 0.3241]], "relaxed_in": "r²SCAN+rVV10", "before_relaxation": {"source": "a measured one from the Crystallography Open Database", "space_group": "P-1", "cell": {"a": 5.58, "b": 7.446, "c": 15.012, "alpha": 94.32, "beta": 93.16, "gamma": 108.14}, "sites": [["C", "2i", 0.005, 0.1804, 0.3741], ["C", "2i", 0.0613, 0.3003, 0.9099], ["C", "2i", 0.1402, 0.7112, 0.6451], ["C", "2i", 0.1716, 0.2166, 0.4567], ["C", "2i", 0.1904, 0.9689, 0.3706], ["C", "2i", 0.264, 0.2829, 0.9737], ["C", "2i", 0.2873, 0.8094, 0.3503], ["C", "2i", 0.3087, 0.7219, 0.7238], ["C", "2i", 0.3449, 0.8561, 0.798], ["C", "2i", 0.3643, 0.2706, 0.129], ["C", "2i", 0.3939, 0.4041, 0.2006], ["C", "2i", 0.4434, 0.5922, 0.7263], ["C", "2i", 0.4922, 0.1397, 0.1292], ["H", "2i", 0.0479, 0.2183, 0.8561], ["H", "2i", 0.0969, 0.7353, 0.0632], ["H", "2i", 0.1016, 0.4293, 0.8956], ["H", "2i", 0.1312, 0.614, 0.601], ["H", "2i", 0.2023, 0.7381, 0.2954], ["H", "2i", 0.257, 0.7285, 0.3981], ["H", "2i", 0.2574, 0.9439, 0.798], ["H", "2i", 0.305, 0.4909, 0.1998], ["H", "2i", 0.4229, 0.5019, 0.6778], ["H", "2i", 0.4657, 0.8573, 0.3442], ["H", "2i", 0.4688, 0.0493, 0.0805], ["O", "2i", 0.1873, 0.2684, 0.0582], ["O", "2i", 0.2156, 0.3326, 0.5201], ["O", "2i", 0.2877, 0.0763, 0.4512], ["O", "2i", 0.4689, 0.2843, 0.9558], ["N", "2i", 0.03, 0.0205, 0.3239]]}}, "values": {"formation_energy_eV_per_atom": -0.267, "energy_above_hull_meV_per_atom": 227, "cohesive_energy_eV_per_atom": 5.17, "band_gap_eV": 2.29, "gap_is_direct": false, "least_direct_gap_eV": 2.33, "density_g_per_cm3": 1.53, "volume_Å3_per_atom": 9.18, "magnetic_order": "none", "covalent_groups_of_non_metals_per_formula_unit": {"C13H11NO4": 1}, "dimensions_of_bonding": 0, "is_polar": false, "nearest_neighbours_Å": {"C–H": 1.08, "C–O": 1.2, "C–N": 1.29, "C–C": 1.36}, "neighbours": {"C1": "2 C at 1.36 and 1.46 Å and 1 N at 1.40 Å", "C2 and C7": "3 H at 1.08 to 1.10 Å and 1 C at 1.47 to 1.49 Å", "C3, C9, C11, C12 and C13": "1 H at 1.08 to 1.09 Å and 2 C at 1.36 to 1.44 Å (C–C–C 119 to 130°)", "C4 and C6": "2 O (1 at 1.20 to 1.21 and 1 at 1.37 to 1.39 Å) and 1 C at 1.46 to 1.49 Å", "C5": "1 N at 1.29 Å, 1 O at 1.38 Å and 1 C at 1.47 Å", "C8": "3 C (2 at 1.41 and 1 at 1.44 Å)", "C10": "2 C at 1.39 Å and 1 O at 1.39 Å", "H1, H2, H3, H4, H5, H6, H7, H8, H9, H10 and H11": "1 C at 1.08 to 1.10 Å", "O1 and O3": "2 C at 1.37 to 1.39 Å (106 to 118° apart)", "O2 and O4": "1 C at 1.20 to 1.21 Å", "N": "2 C at 1.29 and 1.40 Å (105° apart)"}, "lowest_mixture_of_other_formulas": [{"formula": "C", "share_of_atoms": 0.448}, {"formula": "H2O", "space_group": "R-3", "share_of_atoms": 0.31, "formation_energy_eV_per_atom": -1.067, "structure_is_from": "the Materials Project"}, {"formula": "NH3·H2O", "space_group": "Pbca", "share_of_atoms": 0.241, "formation_energy_eV_per_atom": -0.675}], "energy_above_that_mixture_meV_per_atom": 227}, "measured": ["Measured at an unlisted temperature: a = 5.580 Å, b = 7.446 Å, c = 15.012 Å, α = 94.32°, β = 93.16° and γ = 108.14° (Guo et al., Acta Crystallographica E, 2009; COD 2223142). The relaxed volume is 9.6% smaller. In the measured cell, the relaxed fractional coordinates put the farthest atom 0.56 Å from its measured place."], "notes_on_the_results": {"notes": ["DFT reaches this structure both by itself and after a learned potential has taken the relaxation's first steps. No distortion of lower symmetry was looked for, except any that an order of spins or orbitals brings, so the crystal may be unstable against one.", "Its volume ends 10% smaller than in the measured structure from which it began. The calculation leaves out thermal and zero-point expansion.", "The strongest bonds, judged by their lengths, form separate C₁₃H₁₁O₄N groups, and the shortest contact between those is H–H at 2.22 Å. Between atoms other than H it is C–O at 2.96 Å.", "No moments survive from a start with parallel spins.", "The band gap is indirect, from a point near k = (−0.13, 0.06, 0.19) to a point near k = (0.5, −0.17, 0.33). The least direct gap lies at the zone-boundary point k = (0.5, 0, −0.5). Here k is in the reciprocal axes of the conventional cell."]}, "run_times": {"relaxation_and_ground_state": ["The learned potential PET-MAD, first guess at the structure, which DFT may not use (58 atoms): 28 s on 4 vCPUs (Intel Xeon).", "r²SCAN+rVV10 single point, 2 runs (58 atoms, spin-polarised): 9 s (16 k-points) and 19 s (24 k-points) on 16 vCPUs (AMD EPYC).", "r²SCAN+rVV10 relaxation, 5 runs (58 atoms): from 11 s (24 k-points, 2 steps) to 33 s (16 k-points, 15 steps) on 16 vCPUs (AMD EPYC), summing to 1.9 min.", "r²SCAN+rVV10 single point with band energies, 2 runs (58 atoms, 24 k-points): 17 s (bands at 79 k-points) and 18 s (bands at 53 k-points) on 16 vCPUs (AMD EPYC).", "Together these used 48 vCPU-minutes."]}}